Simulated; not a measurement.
{"formula": "Co3Ir", "space_group": "P-6m2", "property": "Bader charges", "method": {"name": "r²SCAN, with Bader's analysis of the density", "program": "our DFT code", "known_error": "In our tests on over 100 crystals, our DFT code's and VASP's mean charges of an element differed by 0.01 e in the median, and by about 0.3 e at most, in perchlorates, where our DFT code's match a calculation with all the electrons."}, "notes": ["Sites are numbered by element in the order of the structure's list, and are given only where an element's atoms differ by 0.05 e or more.", "A Bader charge is not an oxidation state: in a salt it's usually smaller, and in an alloy it also counts how the atoms share the space.", "Our own script averages the atoms' charges, and gives any maximum of the density on a bond between two like atoms of a non-metal or metalloid to those atoms.", "Electrons between the atoms, as in an electride, count as an atom's unless the density has a maximum there.", "The values leave out spin–orbit coupling.", "The remaining notes are on the crystal's structure and ground state.", "r²SCAN puts the magnetic metals Cr, Fe and Co too low in energy beside many of their compounds, so one that has been made can seem unstable, most of all where that element is among its competing phases.", "r²SCAN can give a metal moments that are too large, or that the real one lacks, and can choose the wrong order."], "caution": "The crystal's structure or ground state is in some doubt; see the notes after the results.", "structure": {"cell": {"a": 2.603, "c": 8.131}, "sites": [["Co", "1a", 0, 0, 0], ["Co", "2h", "1/3", "2/3", 0.2384], ["Ir", "1b", 0, 0, 0.5]], "relaxed_in": "r²SCAN", "starting_structure": "a calculated one from the Materials Project"}, "values": {"mean_charges_e": {"Co": 0.13, "Ir": -0.4}, "charges_of_unlike_sites_e": {"Co1": 0.01, "Co2": 0.19}, "mean_basin_volumes_Å3": {"Co": 10.9, "Ir": 14.9}}, "ground_state": {"method": "r²SCAN", "program": "our DFT code", "energy_above_hull_meV_per_atom": 63, "magnetic_order": "ferromagnetic"}, "notes_on_the_results": {"notes": ["The remaining notes are on the crystal's structure and ground state.", "Another structure of this formula, one built by analogy with a form of Mn₃Ir, in space group P6_3/mmc, lies 47 meV per atom below the crystal."]}, "run_times": {"this_property": ["Our DFT code, r²SCAN single point with Bader charges (4 atoms, 5,000 k-points, spin-polarised): 3.3 min on 4 vCPUs (Intel Xeon)."]}}